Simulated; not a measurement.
{"formula": "La2MnCo2", "space_group": "Immm", "property": "Bader charges", "method": {"name": "r²SCAN, with Bader's analysis of the density", "program": "our DFT code", "known_error": "In our tests on over 100 crystals, our DFT code's and VASP's mean charges of an element differed by 0.01 e in the median, and by about 0.3 e at most, in perchlorates, where our DFT code's match a calculation with all the electrons."}, "notes": ["A Bader charge is not an oxidation state: in a salt it's usually smaller, and in an alloy it also counts how the atoms share the space.", "Our own script averages the atoms' charges, and gives any maximum of the density on a bond between two like atoms of a non-metal or metalloid to those atoms.", "Electrons between the atoms, as in an electride, count as an atom's unless the density has a maximum there.", "The remaining notes are on the crystal's structure and ground state.", "r²SCAN puts the magnetic metals Cr, Fe and Co too low in energy beside many of their compounds, so one that has been made can seem unstable, most of all where that element is among its competing phases.", "r²SCAN can give a metal moments that are too large, or that the real one lacks, and can choose the wrong order."], "caution": "The crystal's structure or ground state is in some doubt; see the notes after the results.", "structure": {"cell": {"a": 4.047, "b": 5.846, "c": 8.732}, "sites": [["La", "4i", 0, 0, 0.2987], ["Mn", "2b", 0, 0.5, 0.5], ["Co", "4g", 0, 0.2521, 0]], "relaxed_in": "r²SCAN", "starting_structure": "a calculated one from the Alexandria database"}, "values": {"mean_charges_e": {"La": 1.07, "Mn": -0.1, "Co": -1.03}, "mean_basin_volumes_Å3": {"La": 23.1, "Mn": 17.9, "Co": 19.5}}, "ground_state": {"method": "r²SCAN", "program": "our DFT code", "energy_above_hull_meV_per_atom": 185, "magnetic_order": "antiferromagnetic"}, "notes_on_the_results": {"notes": ["The remaining notes are on the crystal's structure and ground state.", "In its magnetic order, a distortion strains the crystal by up to 2.4% and shifts atoms by up to 0.01 Å, which is averaged out in the structure that is given."]}, "run_times": {"this_property": ["Our DFT code, r²SCAN single point with Bader charges (10 atoms, 480 k-points, spin-polarised): 2.7 min on 16 vCPUs (Intel Xeon)."]}}